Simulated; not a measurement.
{"formula": "HfMoN", "space_group": "P4/nmm", "property": "orbital make-up of the electronic states", "method": {"name": "r²SCAN, with Löwdin's projections of the states", "program": "our DFT code", "known_error": "In our tests on 61 crystals, our DFT code and VASP agreed within 0.05 eV on a centre and 1 point on a share nine times in ten, but another choice of orbitals often changes a share by 10 to 60% of itself, and typically moves a centre by 0.1 eV, or by 0.3 for an early metal's d and 0.7 for a metal's p."}, "notes": ["Our DFT code projects the states on free atoms' orbitals, made orthogonal by Löwdin's method, and our own script averages over energy, so counts and shares are approximate.", "A shell's centre is the mean energy of the middle 80% of its filled states, over all its element's atoms, and its marks are the means around their 10% and 90% points. Its count includes its share of the bonds, so a formally empty shell has one too.", "What a shell has below the lowest energy that is counted, as in the 2s bands of N, O and F, is left out, so its count can be short.", "Energies are from the Fermi level, and states are counted down to −12 eV. A shell may have gaps between its marks, so its centre is a mean and needn't be a level. Weight in a distant band can pull a mark far out, and the centre too.", "Densities of states are of both spins, and are converged to about 5%, except beside narrow peaks and in dips. Those at the Fermi level are averaged over about 0.1 eV, so beside a steep edge they take in its tail.", "The rest of the states lies in shells that aren't named, such as most elements' outer s, or in no orbital, as between the atoms. Most metals' empty p shells aren't projected on, so their neighbours' counts and shares take in part of that weight.", "These states are calculated without spin–orbit coupling, which would split Hf 5d."], "structure": {"origin_choice": 2, "cell": {"a": 3.178, "c": 7.807}, "sites": [["Hf", "2c", 0.25, 0.25, 0.1583], ["Mo", "2c", 0.25, 0.25, 0.5854], ["N", "2c", 0.25, 0.25, 0.8701]], "relaxed_in": "r²SCAN", "starting_structure": "a calculated one from the Alexandria database"}, "values": {"filled_shells": {"Hf 5d": {"electrons_per_atom": 2.4, "centre_eV": -3.84, "lower_mark_eV": -6.6, "upper_mark_eV": -0.7}, "Mo 4d": {"electrons_per_atom": 5.1, "centre_eV": -2.36, "lower_mark_eV": -4.6, "upper_mark_eV": -0.6}, "N 2p": {"electrons_per_atom": 4.1, "centre_eV": -5.15, "lower_mark_eV": -6.9, "upper_mark_eV": -2.7}}, "states_at_the_fermi_level_per_eV_per_atom": 0.35, "mean_states_per_eV_per_atom_in_ranges_from_the_fermi_level": {"−1.5 to 0 eV": 0.54, "−0.3 to 0 eV": 0.45, "0 to 0.3 eV": 0.3, "0 to 1.5 eV": 0.27}, "shares_at_the_fermi_level_percent": {"Mo 4d": 52, "Hf 5d": 32, "N 2p": 8, "the rest": 7}, "states_at_the_fermi_level_per_eV_per_atom_of_its_element": {"Hf 5d": 0.34, "Mo 4d": 0.54, "N 2p": 0.089}}, "ground_state": {"method": "r²SCAN", "program": "our DFT code", "energy_above_hull_meV_per_atom": 35, "magnetic_order": "none"}, "notes_on_the_results": {"notes": ["Within 1.5 eV of the Fermi level the density of states, per eV and atom and averaged over about 0.1 eV, is highest (0.89) at the lower end of that range. Within 1.5 eV of the Fermi level it is lowest (0.23) at +0.85 eV."]}, "run_times": {"this_property": ["Our DFT code, r²SCAN single point with density of states (6 atoms, 605 k-points, 3,969-point k-mesh for the density of states): 29 s on 4 vCPUs (AMD EPYC)."]}}